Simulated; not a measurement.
{"material": "amorphous SiO₂/largely crystalline HfO₂ with an oxide layer of 75% Ge and 25% Y", "family": "dipole layers between amorphous silica and largely crystalline hafnia", "design": {"dopant": "Ge", "codopant": "Y", "share": 25}, "added_cations_1e14_per_cm2": {"Ge": 5.44, "Y": 1.81}, "method": "Learned potentials made this structure. NEP89 quenched the two films, and PET-MAD relaxed them, and then, with every mass set to 25 u, melted the middle of the stack at 5000 K, held it at 3200 K for 4.5 ps, cooled it to 1400 K in 9 ps and then to 100 K, and relaxed it. r²SCAN at 500 eV (PAW, Γ point, dipole correction) then relaxed it for up to 12 steps, towards 0.12 eV/Å. Atoms tagged 0 stayed where the potentials put them, and those tagged 2 moved as one body. The undoped stacks' and crystalline oxides' values were calculated beforehand in the DFT code, with the same PAW files. A threshold shift is the vacuum step of a blank, which is the same stack with a layer of HfO₂, less this stack's.", "check_against_measurements": "This method missed its check: for six elements, differences between mean shifts were 0.32 V off, where 0.25 was allowed and predicting no change gives 0.44. That supports a large change's direction, and not its size. The other quantities are unchecked. No measured shift was compared for Ge. Measured with Y alone, in other stacks: −0.14 V for 0.1 nm of its oxide, and −0.22 V for 0.7 nm (Zheng et al., IEEE Transactions on Electron Devices, 2022).", "limits": "There is no silicon channel, gate metal or fixed charge, and the layer was put at the interface by hand. The potentials have no explicit long-range electrostatics. PET-MAD's energies favour large dipoles more than r²SCAN's do, so it probably exaggerates differences between layers. The slab's free faces can set its gap. The melt's height is fixed by an assumed volume for each oxide, which the added thickness mostly repeats.", "note": "This is one small glass. Its step scatters from glass to glass by 0.6 to 1.2 V, depending on the layer, so only the mean of many is a prediction. A state's shares are as the DFT code divides it among the atoms, and another division would give other shares.", "zero_of_the_shifts": "The blank only adds HfO₂ to HfO₂, which should shift nothing, yet its vacuum step lies 0.26 ± 0.05 V from that of the stack with no layer, for an unknown cause. So the zero of these shifts is unsure by about that much, and those from the blank were mostly more negative than the measured ones. This layer's mean shift is negative from the blank and positive from the stack with no layer, so the calculation doesn't show which way it moves a threshold.", "threshold_shift_of_all_cells_V": {"mean": -0.084, "standard_error": 0.071, "cells": 126, "mean_from_the_stack_with_no_layer": 0.177}, "r2SCAN": {"vacuum_step_hafnia_less_silica_eV": -0.887, "slab_gap_eV": 3.667, "highest_filled_state_shares": {"Si": 0.0, "O": 0.95, "Hf": 0.05, "Y": 0.0, "Ge": 0.0}, "lowest_empty_state_shares": {"Si": 0.0, "O": 0.61, "Hf": 0.15, "Y": 0.02, "Ge": 0.23}, "threshold_shift_V": -0.639, "largest_force_left_eV_per_angstrom": 0.162, "dopants": {"Ge": {"effective_coordination_number": 3.92, "oxygen_bond_angstrom": 1.754, "share_of_its_oxygens_on_Si": 0.14, "share_of_its_oxygens_on_Hf": 0.77}, "Y": {"effective_coordination_number": 4.18, "oxygen_bond_angstrom": 2.204, "share_of_its_oxygens_on_Si": 0.25, "share_of_its_oxygens_on_Hf": 0.75}}, "Si_O_Si_bridges": 45, "oxygens_on_one_Si": 6, "O_O_bonds": 0}, "structure_from_the_learned_potentials": {"cell_angstrom": [10.5, 10.5, 29.0], "elements": "Si Si O O Si O Si O Si Si O O O O O O Si O O Si O O Si O O O O O Si O O O O Si O O Si Si O O Si O Si Si O O Si Si O O O O O O Si O O O O O O O Si O O Si O Si Si O O Si O O O Hf Hf O Hf Hf O Hf Hf O O O O O O Hf O O O O O O O O O Hf Hf O O O Hf Hf O O O Hf O O O O Hf O Hf O O Hf Hf O Hf Hf Hf Hf O O O O O Hf O Hf O O O O O Hf O O O Hf O O O Y O O O O O O Ge Ge O Ge O O Ge Y O O Ge O Ge", "tags": "10101111000111100010000110110000000110011110001110101001110001100001000111221222111212212211122122212112111212222121112212112121112222112121112211111111111111111111111", "positions_angstrom": [[10.313, 5.036, 10.732], [3.743, 7.962, 6.078], [1.964, 6.687, 14.401], [6.683, 7.696, 7.973], [0.292, 8.554, 12.052], [1.363, 8.049, 9.239], [5.85, 9.766, 12.161], [2.694, 5.618, 9.138], [7.82, 4.75, 7.131], [2.595, 2.684, 7.408], [5.491, 1.182, 6.244], [2.35, 1.353, 12.37], [5.88, 5.252, 12.413], [4.627, 0.214, 12.686], [5.996, 10.05, 10.536], [7.615, 5.301, 8.65], [2.109, 6.927, 8.388], [10.08, 1.79, 8.244], [6.429, 6.776, 10.416], [6.416, 6.373, 8.858], [4.412, 10.348, 8.206], [3.906, 3.559, 7.727], [4.159, 0.345, 6.67], [7.08, 10.263, 13.125], [5.574, 8.168, 12.368], [9.396, 4.462, 6.968], [4.443, 2.943, 12.504], [4.185, 1.364, 10.393], [6.806, 7.455, 6.361], [1.114, 6.364, 7.256], [6.284, 1.548, 8.741], [2.072, 2.208, 8.844], [2.573, 7.153, 5.226], [4.028, 4.717, 8.848], [5.128, 5.672, 8.195], [0.056, 3.652, 9.968], [10.263, 7.803, 9.359], [6.64, 1.864, 7.175], [7.368, 5.939, 6.106], [3.476, 5.532, 12.549], [0.766, 1.054, 12.208], [10.144, 6.213, 9.629], [9.092, 6.079, 13.06], [9.496, 8.738, 6.433], [3.752, 9.564, 5.778], [1.523, 3.654, 6.734], [3.894, 1.485, 11.986], [0.552, 2.208, 9.443], [4.495, 4.279, 10.328], [0.493, 5.216, 5.038], [9.017, 5.161, 11.693], [6.892, 3.44, 6.898], [5.773, 1.57, 15.736], [9.544, 8.254, 7.994], [1.056, 6.641, 5.664], [0.396, 10.025, 12.684], [9.875, 8.623, 10.7], [0.43, 1.126, 10.621], [3.296, 7.754, 7.642], [2.926, 1.389, 6.517], [8.011, 1.134, 6.778], [9.366, 0.297, 15.186], [4.529, 4.468, 11.944], [10.473, 7.84, 5.481], [5.292, 7.533, 5.746], [9.605, 1.288, 6.75], [10.063, 10.273, 6.368], [5.228, 0.536, 9.465], [0.107, 3.94, 6.03], [7.954, 8.522, 5.891], [10.096, 2.412, 5.642], [6.38, 6.775, 12.044], [0.336, 3.976, 18.3], [3.556, 9.473, 19.227], [1.87, 4.012, 22.145], [8.59, 0.511, 23.527], [0.747, 7.356, 15.998], [4.589, 7.517, 21.951], [3.343, 0.514, 23.536], [6.004, 2.263, 22.426], [8.474, 5.621, 19.78], [1.847, 8.926, 18.608], [1.616, 2.355, 18.447], [9.841, 4.016, 21.941], [8.464, 2.258, 19.511], [9.84, 0.514, 21.944], [4.639, 2.267, 23.903], [6.041, 9.103, 20.269], [4.589, 0.517, 21.949], [0.757, 5.764, 22.426], [1.831, 7.973, 11.892], [6.206, 3.559, 17.964], [9.045, 0.112, 17.945], [9.838, 7.515, 21.942], [1.87, 7.516, 22.146], [8.578, 9.252, 20.035], [9.888, 2.266, 23.901], [7.448, 9.264, 23.95], [7.447, 5.759, 23.956], [7.417, 0.481, 14.919], [6.004, 9.264, 22.428], [7.1, 5.966, 16.059], [1.507, 5.492, 16.532], [2.197, 2.264, 23.962], [9.512, 7.327, 19.767], [9.919, 0.341, 19.85], [0.556, 9.096, 20.245], [2.198, 9.264, 23.961], [0.46, 2.222, 20.244], [3.342, 7.514, 23.538], [7.119, 0.513, 22.135], [4.589, 4.021, 21.951], [1.869, 0.514, 22.148], [5.482, 8.083, 17.982], [0.757, 2.263, 22.43], [5.711, 2.558, 20.26], [4.667, 4.219, 19.425], [2.654, 7.121, 19.561], [9.889, 9.26, 23.901], [8.593, 7.51, 23.528], [9.63, 4.065, 19.904], [7.446, 2.261, 23.95], [7.15, 9.344, 18.598], [4.54, 7.785, 19.858], [0.756, 9.263, 22.43], [3.479, 5.746, 15.78], [7.12, 4.014, 22.136], [3.861, 5.318, 17.787], [3.57, 2.022, 17.79], [8.188, 7.686, 18.092], [7.116, 7.512, 22.143], [3.342, 4.013, 23.537], [9.888, 5.761, 23.898], [8.592, 4.011, 23.526], [0.481, 5.708, 20.283], [6.201, 0.733, 18.2], [4.639, 5.764, 23.913], [2.758, 7.781, 16.963], [2.196, 5.764, 23.957], [1.813, 5.578, 18.58], [1.104, 0.408, 18.643], [5.406, 5.863, 20.175], [4.641, 9.266, 23.907], [6.002, 5.761, 22.434], [7.093, 9.193, 16.201], [0.393, 7.235, 18.153], [2.67, 3.865, 19.474], [6.417, 3.948, 15.695], [4.726, 7.28, 15.339], [1.049, 5.222, 11.772], [7.686, 6.895, 12.993], [10.489, 2.14, 13.058], [0.887, 9.376, 16.608], [0.556, 1.891, 16.614], [4.421, 8.395, 16.601], [1.986, 6.401, 12.647], [4.072, 10.079, 16.37], [10.298, 0.263, 16.651], [7.927, 2.499, 14.923], [10.172, 7.353, 12.983], [4.75, 1.036, 17.024], [9.982, 3.062, 14.809], [9.497, 5.114, 14.269], [9.384, 7.606, 15.604], [6.814, 2.247, 18.968], [4.428, 4.262, 15.12], [7.809, 7.485, 16.331]]}, "structure_after_r2SCAN": {"cell_angstrom": [10.5, 10.5, 29.0], "elements": "Si Si O O Si O Si O Si Si O O O O O O Si O O Si O O Si O O O O O Si O O O O Si O O Si Si O O Si O Si Si O O Si Si O O O O O O Si O O O O O O O Si O O Si O Si Si O O Si O O O Hf Hf O Hf Hf O Hf Hf O O O O O O Hf O O O O O O O O O Hf Hf O O O Hf Hf O O O Hf O O O O Hf O Hf O O Hf Hf O Hf Hf Hf Hf O O O O O Hf O Hf O O O O O Hf O O O Hf O O O Y O O O O O O Ge Ge O Ge O O Ge Y O O Ge O Ge", "tags": "10101111000111100010000110110000000110011110001110101001110001100001000111221222111212212211122122212112111212222121112212112121112222112121112211111111111111111111111", "positions_angstrom": [[10.222, 5.049, 10.674], [3.743, 7.962, 6.078], [1.679, 6.283, 14.229], [6.683, 7.696, 7.973], [0.3, 8.596, 12.093], [1.355, 8.021, 9.263], [5.652, 9.646, 12.071], [2.701, 5.62, 9.141], [7.82, 4.75, 7.131], [2.595, 2.684, 7.408], [5.491, 1.182, 6.244], [2.306, 1.523, 12.347], [5.874, 5.179, 12.395], [4.42, 0.08, 12.591], [5.892, 9.965, 10.477], [7.615, 5.301, 8.65], [2.109, 6.927, 8.388], [10.08, 1.79, 8.244], [6.399, 6.751, 10.412], [6.416, 6.373, 8.858], [4.412, 10.348, 8.206], [3.906, 3.559, 7.727], [4.159, 0.345, 6.67], [6.879, 10.13, 13.01], [5.368, 8.054, 12.314], [9.396, 4.462, 6.968], [4.557, 2.849, 12.465], [4.158, 1.364, 10.36], [6.806, 7.455, 6.361], [1.114, 6.364, 7.256], [6.284, 1.548, 8.741], [2.072, 2.208, 8.844], [2.573, 7.153, 5.226], [4.028, 4.717, 8.848], [5.128, 5.672, 8.195], [-0.065, 3.679, 9.881], [10.246, 7.828, 9.376], [6.64, 1.864, 7.175], [7.368, 5.939, 6.106], [3.466, 5.432, 12.406], [0.73, 1.141, 12.274], [10.026, 6.251, 9.617], [9.012, 6.175, 13.06], [9.496, 8.738, 6.433], [3.752, 9.564, 5.778], [1.523, 3.654, 6.734], [3.847, 1.457, 11.948], [0.535, 2.239, 9.444], [4.526, 4.2, 10.282], [0.493, 5.216, 5.038], [9.004, 5.204, 11.738], [6.892, 3.44, 6.898], [5.332, 1.218, 15.522], [9.544, 8.254, 7.994], [1.056, 6.641, 5.664], [0.472, 10.073, 12.685], [9.895, 8.65, 10.729], [0.371, 1.241, 10.689], [3.296, 7.754, 7.642], [2.926, 1.389, 6.517], [8.011, 1.134, 6.778], [8.983, -0.189, 14.894], [4.557, 4.37, 11.892], [10.473, 7.84, 5.481], [5.292, 7.533, 5.746], [9.605, 1.288, 6.75], [10.063, 10.273, 6.368], [5.21, 0.538, 9.449], [0.107, 3.94, 6.03], [7.954, 8.522, 5.891], [10.096, 2.412, 5.642], [6.277, 6.723, 12.027], [-0.286, 3.468, 17.97], [2.961, 8.957, 18.869], [1.171, 3.52, 21.85], [7.891, 0.019, 23.232], [0.148, 6.812, 15.632], [3.89, 7.024, 21.656], [2.644, 0.021, 23.241], [5.305, 1.77, 22.131], [7.858, 5.135, 19.446], [1.235, 8.41, 18.311], [1.062, 1.856, 18.201], [9.142, 3.523, 21.646], [7.828, 1.77, 19.27], [9.141, 0.022, 21.649], [3.94, 1.774, 23.608], [5.368, 8.597, 19.997], [3.89, 0.025, 21.654], [0.058, 5.271, 22.131], [1.802, 7.932, 11.938], [5.627, 3.146, 17.772], [8.549, -0.287, 17.598], [9.139, 7.022, 21.646], [1.17, 7.023, 21.851], [7.929, 8.83, 19.737], [9.188, 1.774, 23.606], [6.748, 8.772, 23.655], [6.748, 5.267, 23.66], [7.091, 0.179, 14.855], [5.305, 8.771, 22.133], [6.733, 5.554, 15.72], [0.971, 4.924, 16.227], [1.498, 1.771, 23.667], [8.882, 6.858, 19.444], [9.309, -0.134, 19.536], [-0.112, 8.577, 19.926], [1.499, 8.772, 23.666], [-0.171, 1.748, 19.953], [2.643, 7.021, 23.243], [6.42, 0.021, 21.84], [3.89, 3.528, 21.656], [1.17, 0.021, 21.853], [4.896, 7.595, 17.705], [0.057, 1.771, 22.135], [5.041, 2.027, 19.993], [4.03, 3.721, 19.229], [1.99, 6.64, 19.312], [9.189, 8.767, 23.606], [7.894, 7.017, 23.232], [9.002, 3.582, 19.596], [6.747, 1.768, 23.654], [6.485, 8.883, 18.349], [3.901, 7.255, 19.549], [0.056, 8.77, 22.134], [2.997, 5.295, 15.626], [6.42, 3.521, 21.841], [3.277, 4.886, 17.634], [3.029, 1.586, 17.511], [7.568, 7.243, 17.835], [6.417, 7.019, 21.848], [2.643, 3.521, 23.242], [9.189, 5.268, 23.603], [7.893, 3.518, 23.23], [-0.162, 5.209, 19.983], [5.608, 0.278, 17.935], [3.94, 5.272, 23.618], [2.218, 7.264, 16.702], [1.497, 5.272, 23.662], [1.191, 5.089, 18.305], [0.552, -0.086, 18.392], [4.804, 5.364, 19.938], [3.942, 8.774, 23.612], [5.303, 5.269, 22.139], [6.526, 8.842, 15.989], [-0.218, 6.699, 17.808], [2.033, 3.387, 19.23], [5.973, 3.545, 15.548], [4.267, 6.826, 15.134], [1.039, 5.197, 11.584], [7.582, 6.928, 12.959], [10.448, 2.145, 13.231], [0.433, 8.88, 16.326], [0.15, 1.421, 16.358], [3.84, 7.977, 16.331], [1.985, 6.293, 12.517], [3.555, 9.663, 16.028], [9.881, -0.211, 16.363], [7.692, 2.223, 14.993], [10.08, 7.462, 13.058], [4.21, 0.623, 16.704], [9.727, 3.038, 14.958], [9.523, 5.268, 14.307], [8.828, 7.475, 15.419], [6.186, 1.784, 18.725], [3.972, 3.828, 14.985], [7.266, 7.146, 16.051]]}, "run_times": ["melt and quench of 2 cells with the learned potential PET-MAD, 64 runs (167 atoms): 2,322 to 6,673 s each on 4 vCPUs (AMD EPYC, Intel Xeon).", "r²SCAN relaxation, 127 runs (167 atoms): 107 to 737 s each on 16 vCPUs (AMD EPYC, Intel Xeon).", "HSE06 single point, 4 runs (167 atoms): 471 to 529 s each on 16 vCPUs (AMD EPYC)."]}